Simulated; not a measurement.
{"material": "amorphous SiO₂/largely crystalline HfO₂ with an oxide layer of 50% Nb and 50% P", "family": "dipole layers between amorphous silica and largely crystalline hafnia", "design": {"dopant": "P", "codopant": "Nb", "share": 50}, "added_cations_1e14_per_cm2": {"Nb": 3.63, "P": 3.63}, "method": "Learned potentials made this structure. NEP89 quenched the two films, and PET-MAD relaxed them, and then, with every mass set to 25 u, melted the middle of the stack at 5000 K, held it at 3200 K for 4.5 ps, cooled it to 1400 K in 9 ps and then to 100 K, and relaxed it. r²SCAN at 500 eV (PAW, Γ point, dipole correction) then relaxed it for up to 12 steps, towards 0.12 eV/Å. Atoms tagged 0 stayed where the potentials put them, and those tagged 2 moved as one body. The undoped stacks' and crystalline oxides' values were calculated beforehand in the DFT code, with the same PAW files. A threshold shift is the vacuum step of a blank, which is the same stack with a layer of HfO₂, less this stack's. In trials with P alone, no chain of bonds joined the silica to the hafnia in 3 of 16 cells. The shift of such a cell is that of two separate faces with the oxide between them, and not of a bonded gate stack.", "check_against_measurements": "This method missed its check: for six elements, differences between mean shifts were 0.32 V off, where 0.25 was allowed and predicting no change gives 0.44. That supports a large change's direction, and not its size. The other quantities are unchecked. No measured shift was compared for Nb. No measured shift was compared for P.", "limits": "There is no silicon channel, gate metal or fixed charge, and the layer was put at the interface by hand. The potentials have no explicit long-range electrostatics. PET-MAD's energies favour large dipoles more than r²SCAN's do, so it probably exaggerates differences between layers. The slab's free faces can set its gap. The melt's height is fixed by an assumed volume for each oxide, which the added thickness mostly repeats.", "note": "This is one small glass. Its step scatters from glass to glass by 0.6 to 1.2 V, depending on the layer, so only the mean of many is a prediction. A state's shares are as the DFT code divides it among the atoms, and another division would give other shares.", "zero_of_the_shifts": "The blank only adds HfO₂ to HfO₂, which should shift nothing, yet its vacuum step lies 0.26 ± 0.05 V from that of the stack with no layer, for an unknown cause. So the zero of these shifts is unsure by about that much, and those from the blank were mostly more negative than the measured ones.", "threshold_shift_of_all_cells_V": {"mean": -0.368, "standard_error": 0.099, "cells": 125, "mean_from_the_stack_with_no_layer": -0.098}, "r2SCAN": {"vacuum_step_hafnia_less_silica_eV": -1.294, "slab_gap_eV": 3.044, "highest_filled_state_shares": {"Si": 0.0, "O": 0.94, "Hf": 0.06, "P": 0.0, "Nb": 0.0}, "lowest_empty_state_shares": {"Si": 0.0, "O": 0.35, "Hf": 0.03, "P": 0.0, "Nb": 0.62}, "threshold_shift_V": 0.133, "largest_force_left_eV_per_angstrom": 0.098, "dopants": {"Nb": {"effective_coordination_number": 5.27, "oxygen_bond_angstrom": 1.954, "share_of_its_oxygens_on_Si": 0.17, "share_of_its_oxygens_on_Hf": 0.56}, "P": {"effective_coordination_number": 3.91, "oxygen_bond_angstrom": 1.535, "share_of_its_oxygens_on_Si": 0.38, "share_of_its_oxygens_on_Hf": 0.31}}, "Si_O_Si_bridges": 43, "oxygens_on_one_Si": 10, "O_O_bonds": 0}, "structure_from_the_learned_potentials": {"cell_angstrom": [10.5, 10.5, 30.0], "elements": "Si Si O O Si O Si O Si Si O O O O O O Si O O Si O O Si O O O O O Si O O O O Si O O Si Si O O Si O Si Si O O Si Si O O O O O O Si O O O O O O O Si O O Si O Si Si O O Si O O O O O O Hf O Hf O O O Hf O O O O O O O Hf O O Hf O O O Hf O Hf Hf Hf Hf O Hf O Hf Hf O Hf O O O O O Hf O O Hf Hf O O Hf Hf O O O O O O O O O Hf Hf O O O Hf O Hf Hf O P O O Nb P O O O O O O O O O O O P O O O O Nb Nb O P O Nb", "tags": "0101000011100001110111100100111111100110000111000101011000111001111011102221111221112111112212221111212212212112212121122121211112111222112111121111111111111111111111111111", "positions_angstrom": [[4.026, 0.804, 6.024], [9.789, 9.94, 14.81], [7.85, 9.579, 5.178], [7.905, 5.26, 9.809], [6.425, 9.243, 5.936], [7.815, 1.216, 8.392], [9.622, 6.257, 5.854], [5.628, 2.714, 8.672], [5.106, 6.333, 10.567], [2.627, 2.536, 10.707], [1.439, 5.553, 11.837], [0.784, 2.546, 5.334], [5.471, 4.987, 5.385], [0.204, 5.222, 5.153], [9.85, 6.064, 7.472], [6.074, 7.269, 9.663], [6.85, 1.948, 9.489], [2.001, 9.671, 9.148], [6.724, 6.075, 7.446], [7.32, 6.479, 8.938], [10.186, 4.204, 9.334], [3.29, 3.75, 9.896], [0.638, 4.213, 12.296], [9.876, 7.841, 5.507], [8.093, 5.905, 5.344], [3.89, 9.803, 10.991], [2.8, 4.302, 5.273], [1.184, 4.244, 7.346], [6.679, 7.137, 12.945], [6.006, 0.965, 10.478], [1.271, 6.312, 9.264], [2.039, 1.7, 9.459], [8.278, 9.443, 14.574], [4.616, 3.935, 8.982], [5.469, 4.894, 9.939], [3.598, 0.368, 7.558], [8.024, 10.09, 8.302], [2.012, 6.533, 10.69], [6.178, 7.968, 14.258], [4.524, 2.376, 5.868], [1.084, 0.961, 5.637], [5.212, 10.276, 5.552], [9.383, 9.387, 5.748], [8.464, 8.482, 10.634], [9.746, 0.993, 15.198], [3.746, 1.782, 11.589], [1.238, 4.073, 5.734], [2.177, 0.593, 8.347], [4.113, 4.438, 7.525], [0.212, 9.559, 13.52], [6.049, 7.687, 5.538], [3.556, 6.484, 10.289], [2.629, 0.649, 5.156], [8.0, 9.817, 9.89], [8.898, 4.11, 10.326], [6.734, 9.429, 7.538], [9.28, 9.691, 7.353], [1.032, 0.646, 7.224], [7.936, 2.82, 10.309], [1.419, 2.965, 11.655], [8.554, 7.518, 9.318], [10.432, 10.447, 5.055], [4.257, 4.004, 5.968], [9.415, 0.709, 12.112], [5.383, 6.62, 12.124], [2.334, 9.466, 10.708], [9.938, 8.846, 11.256], [0.467, 5.274, 8.366], [4.812, 0.57, 11.478], [7.592, 8.036, 11.929], [1.888, 8.03, 11.251], [6.55, 6.152, 5.851], [5.447, 9.939, 24.133], [7.912, 8.52, 22.79], [2.897, 10.062, 24.246], [1.749, 2.357, 15.759], [3.695, 1.507, 18.491], [0.155, 1.242, 22.247], [4.958, 8.35, 20.009], [10.42, 10.09, 24.289], [9.748, 1.516, 23.936], [8.078, 3.703, 14.507], [0.127, 8.383, 22.176], [1.414, 4.665, 18.591], [9.515, 4.853, 23.803], [6.292, 4.857, 18.681], [5.616, 9.793, 15.946], [8.685, 8.378, 18.623], [7.145, 3.414, 16.941], [0.171, 5.106, 22.152], [3.008, 6.72, 24.174], [7.936, 4.668, 22.619], [7.657, 10.2, 18.832], [0.512, 3.179, 24.083], [8.381, 6.545, 24.264], [6.668, 10.124, 22.563], [7.259, 6.616, 16.932], [5.32, 8.448, 22.057], [5.37, 5.135, 22.198], [7.778, 6.524, 18.933], [5.476, 1.463, 22.327], [2.72, 6.354, 18.391], [4.151, 8.402, 23.684], [1.841, 3.175, 22.557], [0.093, 1.405, 20.121], [2.664, 8.429, 22.27], [1.553, 10.125, 22.64], [0.712, 9.128, 18.32], [4.203, 1.216, 23.937], [2.543, 3.016, 17.633], [9.301, 6.686, 20.358], [9.574, 8.195, 23.841], [0.321, 6.605, 24.145], [3.824, 3.108, 20.682], [2.742, 4.967, 22.329], [8.853, 4.723, 18.882], [5.729, 1.906, 24.945], [2.577, 10.318, 18.776], [9.25, 10.286, 20.104], [8.599, 3.125, 24.645], [6.877, 6.494, 22.746], [0.07, 4.997, 20.025], [7.987, 1.035, 23.215], [0.897, 3.187, 20.725], [4.271, 5.103, 23.838], [4.917, 4.701, 20.27], [1.566, 7.309, 16.886], [1.329, 10.158, 20.513], [6.581, 10.103, 20.535], [3.428, 3.18, 24.007], [0.753, 4.009, 13.921], [4.025, 10.203, 20.28], [4.354, 3.156, 16.434], [5.5, 6.932, 24.12], [2.681, 1.311, 22.415], [1.635, 6.629, 22.576], [4.954, 1.513, 20.213], [1.285, 6.777, 20.1], [5.96, 4.458, 24.625], [10.436, 8.968, 15.96], [5.828, 7.765, 16.406], [10.117, 3.54, 16.083], [10.262, 8.437, 20.013], [6.789, 2.973, 23.705], [5.933, 4.932, 15.006], [6.889, 4.432, 13.839], [3.851, 4.536, 18.362], [8.533, 1.402, 17.622], [8.558, 2.361, 15.892], [1.176, 8.77, 16.867], [6.146, 8.652, 18.338], [6.198, 3.701, 12.778], [1.9, 4.703, 16.107], [7.536, 5.821, 13.376], [1.208, 1.535, 18.486], [7.127, 1.343, 14.981], [2.263, 9.804, 16.649], [6.384, 1.398, 18.744], [4.002, 6.5, 20.046], [8.895, 2.444, 20.027], [1.318, 10.471, 11.545], [10.39, 10.121, 12.081], [6.404, 3.172, 20.45], [5.448, 0.122, 12.905], [4.453, 6.419, 16.874], [6.598, 6.814, 20.544], [5.401, 4.542, 16.831], [6.512, 10.219, 14.424], [9.592, 4.274, 11.808], [1.034, 3.676, 15.421], [3.349, 8.398, 18.667], [7.552, 3.059, 18.908]]}, "structure_after_r2SCAN": {"cell_angstrom": [10.5, 10.5, 30.0], "elements": "Si Si O O Si O Si O Si Si O O O O O O Si O O Si O O Si O O O O O Si O O O O Si O O Si Si O O Si O Si Si O O Si Si O O O O O O Si O O O O O O O Si O O Si O Si Si O O Si O O O O O O Hf O Hf O O O Hf O O O O O O O Hf O O Hf O O O Hf O Hf Hf Hf Hf O Hf O Hf Hf O Hf O O O O O Hf O O Hf Hf O O Hf Hf O O O O O O O O O Hf Hf O O O Hf O Hf Hf O P O O Nb P O O O O O O O O O O O P O O O O Nb Nb O P O Nb", "tags": "0101000011100001110111100100111111100110000111000101011000111001111011102221111221112111112212221111212212212112212121122121211112111222112111121111111111111111111111111111", "positions_angstrom": [[4.026, 0.804, 6.024], [9.763, 10.065, 14.755], [7.85, 9.579, 5.178], [7.906, 5.285, 9.804], [6.425, 9.243, 5.936], [7.815, 1.216, 8.392], [9.622, 6.257, 5.854], [5.628, 2.714, 8.672], [5.109, 6.367, 10.534], [2.619, 2.566, 10.678], [1.453, 5.581, 11.788], [0.784, 2.546, 5.334], [5.471, 4.987, 5.385], [0.204, 5.222, 5.153], [9.85, 6.064, 7.472], [6.088, 7.293, 9.639], [6.856, 1.956, 9.48], [1.994, 9.673, 9.141], [6.724, 6.075, 7.446], [7.334, 6.5, 8.925], [10.19, 4.216, 9.339], [3.285, 3.78, 9.876], [0.636, 4.256, 12.244], [9.876, 7.841, 5.507], [8.093, 5.905, 5.344], [3.906, 9.83, 10.956], [2.8, 4.302, 5.273], [1.184, 4.244, 7.346], [6.664, 7.238, 12.905], [6.02, 0.97, 10.47], [1.272, 6.336, 9.238], [2.039, 1.712, 9.445], [8.25, 9.572, 14.512], [4.625, 3.946, 8.978], [5.468, 4.915, 9.936], [3.598, 0.368, 7.558], [8.024, 10.09, 8.302], [2.027, 6.564, 10.65], [6.15, 8.084, 14.204], [4.524, 2.376, 5.868], [1.084, 0.961, 5.637], [5.212, 10.276, 5.552], [9.383, 9.387, 5.748], [8.491, 8.512, 10.621], [9.749, 1.116, 15.152], [3.746, 1.82, 11.553], [1.238, 4.073, 5.734], [2.177, 0.593, 8.347], [4.113, 4.438, 7.525], [0.197, 9.665, 13.485], [6.049, 7.687, 5.538], [3.565, 6.528, 10.231], [2.629, 0.649, 5.156], [8.003, 9.833, 9.885], [8.891, 4.129, 10.316], [6.734, 9.429, 7.538], [9.28, 9.691, 7.353], [1.032, 0.646, 7.224], [7.94, 2.838, 10.287], [1.41, 2.996, 11.625], [8.575, 7.533, 9.318], [10.432, 10.447, 5.055], [4.257, 4.004, 5.968], [9.461, 0.799, 12.005], [5.376, 6.696, 12.088], [2.35, 9.48, 10.694], [9.964, 8.897, 11.235], [0.467, 5.274, 8.366], [4.804, 0.605, 11.446], [7.6, 8.118, 11.913], [1.91, 8.048, 11.246], [6.55, 6.152, 5.851], [5.402, 10.083, 24.022], [7.868, 8.664, 22.679], [2.852, 10.207, 24.135], [1.747, 2.472, 15.686], [3.679, 1.622, 18.391], [0.11, 1.391, 22.137], [4.93, 8.48, 19.906], [10.375, 10.234, 24.178], [9.704, 1.66, 23.825], [8.1, 3.827, 14.444], [0.079, 8.516, 22.066], [1.4, 4.797, 18.503], [9.471, 4.998, 23.692], [6.265, 4.991, 18.587], [5.599, 9.926, 15.917], [8.666, 8.516, 18.516], [7.133, 3.545, 16.856], [0.125, 5.252, 22.04], [2.963, 6.864, 24.062], [7.892, 4.812, 22.508], [7.625, 10.334, 18.731], [0.467, 3.323, 23.971], [8.337, 6.69, 24.153], [6.623, 10.268, 22.452], [7.217, 6.743, 16.821], [5.281, 8.587, 21.95], [5.329, 5.273, 22.087], [7.748, 6.667, 18.824], [5.432, 1.608, 22.216], [2.696, 6.482, 18.27], [4.107, 8.546, 23.573], [1.797, 3.319, 22.446], [0.048, 1.55, 20.013], [2.62, 8.573, 22.159], [1.508, 10.27, 22.528], [0.699, 9.26, 18.234], [4.159, 1.36, 23.826], [2.525, 3.131, 17.555], [9.26, 6.821, 20.251], [9.529, 8.339, 23.73], [0.277, 6.75, 24.034], [3.775, 3.24, 20.571], [2.697, 5.111, 22.218], [8.825, 4.863, 18.76], [5.684, 2.05, 24.834], [2.552, 10.441, 18.684], [9.205, 10.436, 19.992], [8.554, 3.27, 24.534], [6.833, 6.638, 22.635], [0.037, 5.135, 19.912], [7.942, 1.18, 23.104], [0.866, 3.326, 20.614], [4.226, 5.247, 23.727], [4.869, 4.83, 20.167], [1.531, 7.438, 16.789], [1.283, 10.303, 20.408], [6.538, 10.232, 20.421], [3.383, 3.324, 23.896], [0.752, 4.093, 13.864], [3.983, 10.332, 20.186], [4.357, 3.247, 16.365], [5.455, 7.076, 24.009], [2.637, 1.455, 22.304], [1.59, 6.774, 22.464], [4.918, 1.643, 20.104], [1.241, 6.922, 19.983], [5.915, 4.603, 24.513], [10.383, 9.086, 15.907], [5.784, 7.885, 16.326], [10.128, 3.674, 16.029], [10.22, 8.575, 19.911], [6.744, 3.117, 23.594], [5.911, 5.002, 14.904], [6.909, 4.541, 13.764], [3.83, 4.665, 18.256], [8.544, 1.575, 17.589], [8.553, 2.493, 15.828], [1.145, 8.9, 16.78], [6.129, 8.752, 18.25], [6.264, 3.814, 12.672], [1.91, 4.826, 16.02], [7.544, 5.942, 13.348], [1.192, 1.671, 18.397], [7.128, 1.47, 14.945], [2.227, 9.929, 16.539], [6.366, 1.541, 18.657], [3.963, 6.633, 19.93], [8.866, 2.631, 19.986], [1.358, 10.502, 11.53], [10.412, 10.191, 12.029], [6.354, 3.312, 20.361], [5.409, 0.2, 12.894], [4.419, 6.524, 16.758], [6.565, 6.957, 20.436], [5.375, 4.654, 16.738], [6.489, 10.345, 14.398], [9.583, 4.315, 11.793], [1.035, 3.792, 15.358], [3.343, 8.532, 18.544], [7.528, 3.205, 18.838]]}, "run_times": ["melt and quench of 2 cells with the learned potential PET-MAD, 64 runs (172 atoms): 2,159 to 6,848 s each on 4 vCPUs (AMD EPYC, Intel Xeon).", "r²SCAN relaxation, 127 runs (172 atoms): 137 to 785 s each on 16 vCPUs (AMD EPYC, Intel Xeon).", "HSE06 single point, 4 runs (172 atoms): 536 to 922 s each on 16 vCPUs (AMD EPYC, Intel Xeon)."]}